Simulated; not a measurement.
{"material": "amorphous SiO₂/largely crystalline HfO₂ with an oxide layer of 75% Tl and 25% Lu", "family": "dipole layers between amorphous silica and largely crystalline hafnia", "design": {"dopant": "Tl", "codopant": "Lu", "share": 25}, "added_cations_1e14_per_cm2": {"Lu": 1.81, "Tl": 5.44}, "method": "Learned potentials made this structure. NEP89 quenched the two films, and PET-MAD relaxed them, and then, with every mass set to 25 u, melted the middle of the stack at 5000 K, held it at 3200 K for 4.5 ps, cooled it to 1400 K in 9 ps and then to 100 K, and relaxed it. r²SCAN at 500 eV (PAW, Γ point, dipole correction) then relaxed it for up to 12 steps, towards 0.12 eV/Å. Atoms tagged 0 stayed where the potentials put them, and those tagged 2 moved as one body. The undoped stacks' and crystalline oxides' values were calculated beforehand in the DFT code, with the same PAW files. A threshold shift is the vacuum step of a blank, which is the same stack with a layer of HfO₂, less this stack's.", "check_against_measurements": "This method missed its check: for six elements, differences between mean shifts were 0.32 V off, where 0.25 was allowed and predicting no change gives 0.44. That supports a large change's direction, and not its size. The other quantities are unchecked. No measured shift was compared for Lu. No measured shift was compared for Tl.", "limits": "There is no silicon channel, gate metal or fixed charge, and the layer was put at the interface by hand. The potentials have no explicit long-range electrostatics. PET-MAD's energies favour large dipoles more than r²SCAN's do, so it probably exaggerates differences between layers. The slab's free faces can set its gap. The melt's height is fixed by an assumed volume for each oxide, which the added thickness mostly repeats.", "note": "This is one small glass. Its step scatters from glass to glass by 0.6 to 1.2 V, depending on the layer, so only the mean of many is a prediction. A state's shares are as the DFT code divides it among the atoms, and another division would give other shares.", "zero_of_the_shifts": "The blank only adds HfO₂ to HfO₂, which should shift nothing, yet its vacuum step lies 0.26 ± 0.05 V from that of the stack with no layer, for an unknown cause. So the zero of these shifts is unsure by about that much, and those from the blank were mostly more negative than the measured ones.", "threshold_shift_of_all_cells_V": {"mean": -0.872, "standard_error": 0.071, "cells": 125, "mean_from_the_stack_with_no_layer": -0.607}, "r2SCAN": {"vacuum_step_hafnia_less_silica_eV": -0.127, "slab_gap_eV": 3.039, "highest_filled_state_shares": {"O": 0.58, "Si": 0.0, "Hf": 0.04, "Tl": 0.37, "Lu": 0.01}, "lowest_empty_state_shares": {"O": 0.32, "Si": 0.01, "Hf": 0.05, "Tl": 0.61, "Lu": 0.02}, "threshold_shift_V": -0.647, "largest_force_left_eV_per_angstrom": 0.286, "dopants": {"Lu": {"effective_coordination_number": 4.4, "oxygen_bond_angstrom": 2.174, "share_of_its_oxygens_on_Si": 0.44, "share_of_its_oxygens_on_Hf": 0.56}, "Tl": {"effective_coordination_number": 3.31, "oxygen_bond_angstrom": 2.645, "share_of_its_oxygens_on_Si": 0.12, "share_of_its_oxygens_on_Hf": 0.88}}, "Si_O_Si_bridges": 46, "oxygens_on_one_Si": 4, "O_O_bonds": 0}, "structure_from_the_learned_potentials": {"cell_angstrom": [10.5, 10.5, 29.0], "elements": "O O O O O O Si O O O O Si O Si O O O O O O Si Si O O O Si O O Si Si O O Si O O O Si Si O O O Si O Si O Si O O O O O Si Si Si O O Si Si O Si O Si O Si O O O Si O O O Si O O O Hf O O O Hf Hf Hf O O O Hf Hf O O O O O O O O O O O Hf O O Hf O Hf O Hf O O Hf Hf O O Hf O O Hf Hf Hf O O O O O Hf Hf Hf O O O O O O Hf O O O Hf Hf O O Hf Hf O O Tl O O Tl O O Tl Tl Tl O Tl Lu Lu O", "tags": "10001101011011010100010001101011110100110100101110011000110110110010001012112222121121221212222111111221211221212112211222212111121221121112221211111111111111", "positions_angstrom": [[2.735, 5.586, 11.833], [0.661, 9.747, 8.164], [6.392, 0.08, 5.899], [7.056, 6.276, 7.789], [7.124, 8.296, 12.667], [6.67, 4.489, 9.8], [3.548, 4.322, 8.411], [1.538, 10.397, 13.346], [1.014, 5.761, 5.541], [1.365, 9.624, 10.768], [8.177, 8.369, 10.315], [2.032, 4.522, 5.84], [4.928, 6.9, 11.744], [7.025, 9.442, 9.887], [0.21, 8.219, 6.046], [8.534, 2.156, 9.395], [8.786, 9.761, 6.889], [3.763, 5.531, 9.476], [6.623, 9.384, 8.313], [3.448, 2.837, 9.058], [7.683, 5.137, 8.72], [5.565, 8.418, 12.106], [4.848, 4.446, 7.442], [6.923, 8.059, 5.964], [3.56, 4.6, 5.188], [10.386, 5.642, 9.407], [4.918, 4.329, 11.562], [0.083, 6.417, 7.952], [1.474, 10.475, 9.406], [8.781, 2.547, 7.913], [9.306, 6.893, 12.349], [1.606, 3.116, 11.861], [0.825, 9.405, 12.306], [4.775, 9.309, 13.148], [0.452, 0.403, 5.786], [9.662, 2.158, 11.56], [10.4, 6.648, 6.342], [6.131, 1.59, 6.466], [0.289, 4.046, 9.738], [0.696, 5.246, 13.099], [1.228, 3.154, 5.391], [2.083, 4.406, 12.765], [7.602, 1.926, 7.026], [0.953, 1.858, 6.352], [0.643, 6.47, 10.564], [5.069, 4.354, 5.835], [8.81, 5.751, 9.707], [5.626, 9.113, 10.634], [7.051, 2.617, 11.596], [2.431, 1.623, 6.962], [10.278, 2.245, 7.406], [0.493, 2.733, 10.723], [8.22, 1.742, 10.889], [3.51, 1.493, 8.154], [5.62, 2.829, 5.514], [5.017, 1.381, 7.62], [8.574, 8.258, 11.908], [6.57, 4.18, 11.414], [8.871, 6.285, 5.856], [4.108, 5.654, 11.037], [0.959, 1.48, 9.796], [7.275, 6.494, 6.197], [7.584, 0.277, 10.674], [0.387, 6.568, 12.177], [2.263, 4.556, 7.452], [8.531, 4.134, 7.781], [5.095, 7.208, 14.972], [10.399, 9.663, 6.718], [6.222, 5.468, 5.442], [3.064, 0.186, 8.963], [1.207, 7.865, 12.707], [7.186, 9.444, 6.778], [8.987, 6.709, 17.792], [3.877, 10.066, 23.8], [7.083, 8.786, 19.285], [9.005, 7.548, 19.507], [9.114, 2.42, 21.798], [7.373, 7.626, 23.754], [7.379, 10.069, 23.802], [5.624, 3.667, 23.382], [5.548, 2.448, 19.445], [7.376, 1.009, 22.277], [9.398, 9.378, 18.614], [7.293, 3.571, 19.26], [3.875, 2.374, 23.749], [0.33, 0.218, 18.2], [3.88, 6.254, 22.276], [9.126, 10.39, 21.988], [3.664, 3.722, 19.693], [3.874, 4.817, 23.808], [0.37, 6.872, 20.116], [2.12, 2.413, 21.797], [0.38, 4.813, 23.812], [9.121, 7.667, 21.796], [5.628, 10.391, 21.985], [9.066, 1.422, 18.026], [3.052, 4.633, 16.488], [3.876, 6.362, 20.18], [1.955, 2.612, 19.747], [7.391, 1.174, 20.103], [0.288, 3.62, 19.263], [5.629, 8.919, 23.374], [5.622, 2.417, 21.794], [3.898, 5.121, 18.24], [7.374, 4.818, 23.812], [9.008, 2.622, 19.674], [7.422, 6.409, 20.211], [0.37, 2.371, 23.752], [9.123, 3.668, 23.386], [5.695, 7.406, 19.675], [5.628, 5.138, 21.992], [3.816, 1.194, 20.142], [7.376, 6.257, 22.282], [4.222, 1.066, 14.875], [7.062, 9.788, 16.416], [2.13, 8.916, 23.375], [0.38, 6.251, 22.279], [7.5, 10.427, 18.254], [0.337, 1.199, 20.154], [2.136, 7.663, 21.79], [7.369, 2.375, 23.755], [3.883, 7.624, 23.748], [9.128, 5.141, 22.0], [2.22, 7.621, 19.649], [3.876, 1.005, 22.274], [2.196, 0.402, 15.219], [1.992, 2.288, 15.474], [1.75, 9.427, 18.912], [0.613, 10.309, 16.292], [0.385, 7.622, 23.746], [4.925, 3.224, 17.586], [2.128, 5.135, 21.989], [9.127, 8.92, 23.38], [5.653, 3.752, 14.876], [4.162, 8.762, 19.386], [0.378, 10.062, 23.805], [3.986, 3.009, 15.68], [3.633, 10.418, 18.479], [2.406, 6.516, 18.056], [2.124, 10.387, 21.986], [0.375, 1.003, 22.279], [2.126, 3.667, 23.382], [3.495, 9.744, 16.519], [5.629, 7.666, 21.79], [4.164, 1.126, 12.248], [9.664, 9.445, 12.279], [3.216, 4.156, 13.861], [0.564, 4.193, 16.529], [5.561, 0.738, 18.266], [2.134, 1.421, 18.123], [7.779, 2.743, 14.712], [7.486, 4.993, 17.156], [2.475, 7.086, 15.623], [5.536, 6.214, 18.069], [9.158, 8.189, 15.844], [5.266, 9.313, 15.312], [5.273, 5.483, 13.834], [7.075, 5.056, 12.628]]}, "structure_after_r2SCAN": {"cell_angstrom": [10.5, 10.5, 29.0], "elements": "O O O O O O Si O O O O Si O Si O O O O O O Si Si O O O Si O O Si Si O O Si O O O Si Si O O O Si O Si O Si O O O O O Si Si Si O O Si Si O Si O Si O Si O O O Si O O O Si O O O Hf O O O Hf Hf Hf O O O Hf Hf O O O O O O O O O O O Hf O O Hf O Hf O Hf O O Hf Hf O O Hf O O Hf Hf Hf O O O O O Hf Hf Hf O O O O O O Hf O O O Hf Hf O O Hf Hf O O Tl O O Tl O O Tl Tl Tl O Tl Lu Lu O", "tags": "10001101011011010100010001101011110100110100101110011000110110110010001012112222121121221212222111111221211221212112211222212111121221121112221211111111111111", "positions_angstrom": [[2.827, 5.491, 12.047], [0.661, 9.747, 8.164], [6.392, 0.08, 5.899], [7.056, 6.276, 7.789], [7.066, 8.148, 12.619], [6.68, 4.499, 9.821], [3.548, 4.322, 8.411], [1.31, 10.239, 13.398], [1.014, 5.761, 5.541], [1.34, 9.593, 10.778], [8.091, 8.259, 10.265], [2.032, 4.522, 5.84], [4.974, 6.781, 11.521], [6.992, 9.402, 9.892], [0.21, 8.219, 6.046], [8.505, 2.117, 9.374], [8.786, 9.761, 6.889], [3.631, 5.491, 9.513], [6.623, 9.384, 8.313], [3.448, 2.837, 9.058], [7.683, 5.137, 8.72], [5.522, 8.248, 12.032], [4.848, 4.446, 7.442], [6.923, 8.059, 5.964], [3.56, 4.6, 5.188], [10.381, 5.583, 9.367], [4.83, 4.135, 11.469], [0.083, 6.417, 7.952], [1.479, 10.44, 9.408], [8.781, 2.547, 7.913], [9.242, 6.726, 12.252], [1.591, 3.07, 11.663], [0.716, 9.274, 12.276], [4.631, 8.978, 13.113], [0.452, 0.403, 5.786], [9.649, 2.106, 11.514], [10.4, 6.648, 6.342], [6.131, 1.59, 6.466], [0.202, 3.968, 9.619], [0.621, 5.091, 13.021], [1.228, 3.154, 5.391], [1.992, 4.237, 12.708], [7.602, 1.926, 7.026], [0.953, 1.858, 6.352], [0.696, 6.318, 10.547], [5.069, 4.354, 5.835], [8.819, 5.755, 9.686], [5.595, 9.115, 10.649], [7.022, 2.544, 11.544], [2.431, 1.623, 6.962], [10.278, 2.245, 7.406], [0.427, 2.673, 10.614], [8.202, 1.687, 10.866], [3.51, 1.493, 8.154], [5.62, 2.829, 5.514], [5.017, 1.381, 7.62], [8.497, 8.098, 11.847], [6.496, 4.088, 11.417], [8.871, 6.285, 5.856], [4.077, 5.533, 11.054], [0.909, 1.426, 9.712], [7.275, 6.494, 6.197], [7.624, 0.205, 10.654], [0.33, 6.435, 12.135], [2.263, 4.556, 7.452], [8.531, 4.134, 7.781], [4.586, 6.688, 14.928], [10.399, 9.663, 6.718], [6.222, 5.468, 5.442], [3.064, 0.186, 8.963], [1.13, 7.739, 12.664], [7.186, 9.444, 6.778], [8.296, 5.783, 17.794], [3.087, 9.098, 23.805], [6.335, 7.869, 19.257], [8.229, 6.639, 19.499], [8.324, 1.451, 21.804], [6.584, 6.658, 23.76], [6.589, 9.1, 23.808], [4.835, 2.699, 23.388], [4.774, 1.518, 19.503], [6.586, 0.04, 22.283], [8.642, 8.456, 18.522], [6.517, 2.621, 19.393], [3.085, 1.405, 23.755], [-0.415, -0.688, 18.136], [3.09, 5.285, 22.282], [8.337, 9.421, 21.994], [2.901, 2.748, 19.684], [3.084, 3.848, 23.813], [-0.43, 5.957, 20.139], [1.33, 1.445, 21.802], [-0.41, 3.845, 23.817], [8.332, 6.699, 21.802], [4.839, 9.422, 21.99], [8.302, 0.53, 18.038], [2.832, 4.239, 16.343], [3.12, 5.432, 20.18], [1.195, 1.663, 19.761], [6.644, 0.21, 20.127], [-0.477, 2.707, 19.319], [4.839, 7.95, 23.38], [4.832, 1.448, 21.8], [3.224, 4.246, 18.292], [6.585, 3.85, 23.817], [8.263, 1.69, 19.714], [6.663, 5.495, 20.216], [-0.42, 1.403, 23.758], [8.334, 2.7, 23.392], [4.944, 6.524, 19.705], [4.838, 4.169, 21.998], [3.019, 0.229, 20.164], [6.586, 5.288, 22.288], [3.739, 0.481, 14.987], [6.438, 9.132, 16.384], [1.34, 7.947, 23.38], [-0.41, 5.282, 22.285], [6.773, 9.556, 18.306], [-0.437, 0.247, 20.13], [1.346, 6.694, 21.796], [6.579, 1.406, 23.76], [3.094, 6.656, 23.753], [8.338, 4.172, 22.005], [1.422, 6.662, 19.658], [3.086, 0.036, 22.28], [1.632, -0.042, 15.404], [1.572, 1.844, 15.666], [0.967, 8.438, 18.793], [-0.07, 9.71, 16.196], [-0.405, 6.653, 23.752], [4.247, 2.411, 17.619], [1.338, 4.167, 21.995], [8.337, 7.951, 23.385], [5.325, 3.121, 14.898], [3.364, 7.799, 19.349], [-0.412, 9.094, 23.811], [3.548, 2.478, 15.663], [2.874, 9.491, 18.498], [1.492, 5.37, 18.198], [1.335, 9.419, 21.991], [-0.414, 0.035, 22.285], [1.336, 2.698, 23.388], [2.838, 9.064, 16.492], [4.839, 6.697, 21.796], [3.86, 0.836, 12.455], [9.572, 9.286, 12.206], [2.983, 3.682, 13.805], [-0.127, 3.964, 16.842], [4.801, -0.161, 18.318], [1.388, 0.482, 18.121], [7.14, 1.456, 15.096], [6.805, 3.994, 17.269], [2.094, 6.461, 15.58], [4.86, 5.325, 18.124], [8.417, 7.406, 15.833], [4.663, 8.806, 15.274], [4.99, 4.915, 13.905], [6.845, 4.916, 12.717]]}, "run_times": ["melt and quench of 2 cells with the learned potential PET-MAD, 64 runs (158 atoms): 1,978 to 5,809 s each on 4 vCPUs (AMD EPYC, Intel Xeon).", "r²SCAN relaxation, 126 runs (158 atoms): 113 to 1,008 s each on 16 vCPUs (AMD EPYC, Intel Xeon).", "HSE06 single point, 3 runs (158 atoms): 393 to 486 s each on 16 vCPUs (AMD EPYC)."]}